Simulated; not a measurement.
{"formula": "Y3Pt3In2Sn", "space_group": "Amm2", "property": "electric field gradients and quadrupole couplings", "method": {"name": "r²SCAN", "program": "dft", "known_error": "These runs use's own PAW data, which differ from the ground state's."}, "notes": ["The gradients are for atoms at rest. Vzz is the tensor's principal value of largest size. A coupling is the size of eQVzz/h, for the isotope's tabulated quadrupole moment Q (Stone, IAEA, INDC(NDS)-0833, 2021). A site's number counts its element's sites in the structure's order.", "Spin–orbit coupling is left out, which can move the gradients at and beside Pt, In and Sn. In our tests it moved some heavy elements' by next to nothing, and Bi's in Bi₂Se₃ by over half."], "caution": "Some of these results are doubtful; see the notes after them.", "values": {"sites": {"Y1": {"Vzz_1e21_V_per_m2": 3.47, "asymmetry": 0.21}, "Y2": {"Vzz_1e21_V_per_m2": 3.06, "asymmetry": 0.18}, "Pt1": {"Vzz_1e21_V_per_m2": 14.7, "asymmetry": 0.07, "Vzz_axis": "along a"}, "Pt2": {"Vzz_1e21_V_per_m2": 41.2, "asymmetry": 0.07, "Vzz_axis": "along a"}, "In": {"Vzz_1e21_V_per_m2": -5.51, "asymmetry": 0.33, "isotope": "115In", "quadrupole_coupling_size_MHz": 103, "highest_NQR_line_MHz": 17.0}, "Sn": {"Vzz_1e21_V_per_m2": -8.12, "asymmetry": 0.3}}}, "structure": {"cell": {"a": 3.881, "b": 13.169, "c": 7.621}, "sites": [["Y", "2a", 0, 0, 0], ["Y", "4d", 0, 0.2043, 0.3936], ["Pt", "2a", 0, 0, 0.5909], ["Pt", "4e", 0.5, 0.166, 0.0969], ["In", "4e", 0.5, 0.1298, 0.7267], ["Sn", "2b", 0.5, 0, 0.3359]], "relaxed_in": "r²SCAN", "starting_structure": "a calculated one from the Open Quantum Materials Database"}, "ground_state": {"method": "r²SCAN", "program": "dft", "energy_above_hull_meV_per_atom": 0, "magnetic_order": "none"}, "notes_on_the_results": {"notes": ["At Pt1, a coarser mesh of k-points changes the gradient by 9%.", "By Löwdin's projections in the DFT code, Pt1's d orbitals hold 9.04 electrons, and dxy + dx²−y² − (dxz + dyz)/2 − dz² is +0.04, with z along the axis of Vzz; Pt2's d orbitals hold 9.04 electrons, and dxy + dx²−y² − (dxz + dyz)/2 − dz² is −0.01, with z along the axis of Vzz. These counts move charge from anions to cations, so they compare only between sites with like neighbours, and to about 0.03 electron. A positive imbalance makes Vzz more positive, but uneven p orbitals, which aren't counted, often outweigh it.", "The gradient at Pt1 and Pt2 is what is left of large parts that cancel.", "At Y1, Y2, In and Sn, a coarser mesh of k-points may change the gradient by up to a quarter, or by 0.04 × 10²¹ V/m² where it is small.", "We haven't compared a gradient at Pt1 and Pt2 with measurement, so the known error doesn't cover it."]}, "run_times": {"this_property": ["r²SCAN single point with electric field gradients (9 atoms, 2,048 k-points): 5.0 min on 4 vCPUs (Intel Xeon).", "r²SCAN single point with electric field gradients on a coarser k-mesh as a check (9 atoms, 960 k-points): 2.4 min on 4 vCPUs (Intel Xeon).", "r²SCAN single point (9 atoms, 480 k-points): 63 s on 4 vCPUs (AMD EPYC).", "Together these used 34 vCPU-minutes."]}}